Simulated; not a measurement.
{"material": "amorphous Nb₀.₆Hf₀.₄O₂.₃ on InGaAs₂", "family": "amorphous insulators on silicon, germanium and other cubic channels", "design": {"channel": "InGaAs2", "host": "Nb", "guest": "Hf", "share": 0.4, "nitrogen": 0}, "what": "one periodic stack of amorphous Nb₀.₆Hf₀.₄O₂.₃ and InGaAs₂(001), with two interfaces", "formula": "Ga24Hf16In24Nb24As40O104", "method": "A stack is periodic, with two abrupt interfaces on InGaAs₂(001), and has no native oxide, interlayer, hydrogen or fixed charge. Both of the channel's faces end in Ga and In. The insulator has just enough extra anions to take the electrons of the faces' cut bonds. The channel is an unstrained, ordered cell of eight atoms, and not a random alloy. The insulator was melted and quenched between the faces by the learned potential PET-MAD, with every mass set to 25 u, under restraints that keep the channel whole, its back bonds free of anions, the anions apart and the film unpolarised. Then r²SCAN relaxed it for up to about eight steps at one k-point, with the channel's inner planes held, and lined up the two sides by the potentials at their atoms. The insulator's edges are medians over 6 cells of the glass alone, which PET-MAD quenched and r²SCAN relaxed. They are from PBE0 with 1/ε∞ of exact exchange, in one snapshot of PET-MAD's zero-point and 300 K vibrations. The channel's edges are HSE06's at r²SCAN's lattice, with the valence edge raised as spin–orbit coupling raises r²SCAN's. The code is our DFT code, but for the channel's lattice and spin–orbit shift and the glass's ε∞, which are VASP's.", "check_against_measurements": {"summary": "This method failed its check, against internal photoemission from one group on 12 channels and photoemission from seven groups on silicon. Between channels, a change in the insulator's conduction edge over the channel's valence edge was 0.68 eV off (root mean square), where 0.5 was allowed and predicting no change gives 0.70. A change of insulator was 0.69 eV off for electrons, against 0.64, and 0.87 for holes, against 0.92. Without silica, both were about twice as far off as predicting no change. Against internal photoemission, the conduction edges of insulators other than silica lay 0.5 eV too low on silicon, on average, and 0.5 eV too high on germanium. Barriers for holes were 0.7 eV too high on average, and Al₂O₃'s and HfO₂'s on silicon 0.9 to 2.3 eV too high. Nine of the alloy channels weren't compared, SiGe among them. The channel's gap, which the barrier for electrons subtracts, is unchecked, as are the density, the permittivity and the bonds.", "properties": {}}, "caveats": ["The potential feels no long-range field, and it sets where the ions near the interface end up, and so the interface's dipole. Melting eight pairs again in r²SCAN moved their mean barriers by up to 0.7 eV, and the standard errors leave that out.", "A stack has a gap if r²SCAN gives it over 0.3 eV at its one k-point. The others are averaged in, and the mean is unsound if they are the majority.", "By our own rule, a cell is partly crystallised if its cations' strongest Bragg peak is over half a perfect crystal's. Glassy ones have 0.15 to 0.4 of it, and some lie between.", "The hybrid's gaps of these glasses can miss those of real films by about 2 eV either way. Silica's is 9.9 eV against a measured 8.9 (Afanas'ev and Stesmans, 2000)."], "this_stack": {"electron_barrier_ev": 1.495, "hole_barrier_ev": 3.194, "r2scan_gap_at_one_k_point_ev": 1.415}, "mean_of_all_stacks": {"electron_barrier_ev": 1.423, "hole_barrier_ev": 3.266, "percent_with_a_gap": 100.0}, "partly_crystallised": false, "strongest_bragg_peak_of_the_cations": 0.22, "mean_atom_of_the_channel_faces": {"bonds_to_insulator_anions": 2.25, "bonds_to_insulator_cations": 0.188, "bonds_along_the_face": 0.0, "share_with_under_four_bonds": 0.0}, "largest_force_left_ev_angstrom": 0.124, "quench_ps": 13.8, "structure_from_learned_potential": {"lattice_angstrom": [[11.782, 0.0, 0.0], [0.0, 11.782, 0.0], [0.0, 0.0, 35.047]], "sites_fractional": [["Ga", 0.0242, 0.0156, 0.4119], ["In", 0.2153, 0.2268, 0.4223], ["Ga", 0.9981, 0.5249, 0.4204], ["In", 0.2108, 0.7299, 0.4277], ["Ga", 0.5112, 0.0135, 0.4216], ["In", 0.7983, 0.2861, 0.423], ["Ga", 0.5053, 0.5108, 0.4194], ["In", 0.7959, 0.7954, 0.425], ["As", 0.1111, 0.3819, 0.3809], ["As", 0.3813, 0.1304, 0.3818], ["As", 0.1221, 0.8678, 0.3764], ["As", 0.381, 0.6387, 0.3831], ["As", 0.6198, 0.3716, 0.3813], ["As", 0.8924, 0.1387, 0.3755], ["As", 0.6231, 0.8784, 0.3804], ["As", 0.8852, 0.6436, 0.3769], ["Ga", 0.0065, 0.2592, 0.3348], ["In", 0.2559, 0.002, 0.337], ["Ga", 0.0036, 0.7533, 0.334], ["In", 0.2543, 0.504, 0.3388], ["Ga", 0.5022, 0.25, 0.3379], ["In", 0.7514, 0.0051, 0.3368], ["Ga", 0.5017, 0.7556, 0.3381], ["In", 0.7488, 0.5034, 0.3378], ["As", 0.1151, 0.125, 0.2941], ["As", 0.385, 0.375, 0.2941], ["As", 0.1151, 0.625, 0.2941], ["As", 0.385, 0.875, 0.2941], ["As", 0.6151, 0.125, 0.2941], ["As", 0.885, 0.375, 0.2941], ["As", 0.6151, 0.625, 0.2941], ["As", 0.885, 0.875, 0.2941], ["Ga", 0.0, 0.0, 0.2521], ["In", 0.25, 0.25, 0.2521], ["Ga", 0.0, 0.5, 0.2521], ["In", 0.25, 0.75, 0.2521], ["Ga", 0.5, 0.0, 0.2521], ["In", 0.75, 0.25, 0.2521], ["Ga", 0.5, 0.5, 0.2521], ["In", 0.75, 0.75, 0.2521], ["As", 0.1151, 0.375, 0.2101], ["As", 0.385, 0.125, 0.2101], ["As", 0.1151, 0.875, 0.2101], ["As", 0.385, 0.625, 0.2101], ["As", 0.6151, 0.375, 0.2101], ["As", 0.885, 0.125, 0.2101], ["As", 0.6151, 0.875, 0.2101], ["As", 0.885, 0.625, 0.2101], ["Ga", 0.0, 0.25, 0.1681], ["In", 0.25, 0.0, 0.1681], ["Ga", 0.0, 0.75, 0.1681], ["In", 0.25, 0.5, 0.1681], ["Ga", 0.5, 0.25, 0.1681], ["In", 0.75, 0.0, 0.1681], ["Ga", 0.5, 0.75, 0.1681], ["In", 0.75, 0.5, 0.1681], ["As", 0.1151, 0.125, 0.1261], ["As", 0.385, 0.375, 0.1261], ["As", 0.1151, 0.625, 0.1261], ["As", 0.385, 0.875, 0.1261], ["As", 0.6151, 0.125, 0.1261], ["As", 0.885, 0.375, 0.1261], ["As", 0.6151, 0.625, 0.1261], ["As", 0.885, 0.875, 0.1261], ["Ga", 0.9987, 0.0004, 0.0871], ["In", 0.2471, 0.2531, 0.0844], ["Ga", 0.0037, 0.4969, 0.0832], ["In", 0.2502, 0.7482, 0.0803], ["Ga", 0.5003, 0.9969, 0.0848], ["In", 0.7487, 0.2564, 0.084], ["Ga", 0.5007, 0.5032, 0.0841], ["In", 0.7474, 0.75, 0.084], ["As", 0.1277, 0.3813, 0.0381], ["As", 0.3838, 0.1253, 0.0451], ["As", 0.1062, 0.8868, 0.0432], ["As", 0.3994, 0.6281, 0.0388], ["As", 0.6187, 0.3856, 0.0412], ["As", 0.8957, 0.1299, 0.0461], ["As", 0.6151, 0.8769, 0.0421], ["As", 0.8786, 0.6181, 0.0426], ["Ga", 0.0179, 0.2386, 0.0026], ["In", 0.2413, 0.016, 0.0023], ["Ga", 0.9757, 0.7662, 0.0073], ["In", 0.3086, 0.4668, 0.9987], ["Ga", 0.5117, 0.2401, 0.0057], ["In", 0.738, 0.033, 0.0085], ["Ga", 0.4717, 0.7997, 0.9949], ["In", 0.7316, 0.5258, 0.9955], ["Hf", 0.5932, 0.0327, 0.9323], ["O", 0.1343, 0.0533, 0.8836], ["O", 0.2159, 0.7799, 0.483], ["O", 0.6716, 0.2615, 0.8145], ["O", 0.8484, 0.8885, 0.5202], ["O", 0.1396, 0.6688, 0.7066], ["O", 0.8897, 0.6032, 0.7158], ["O", 0.9874, 0.3038, 0.6794], ["Hf", 0.9035, 0.5406, 0.7671], ["O", 0.6436, 0.6391, 0.9599], ["O", 0.8055, 0.6836, 0.8295], ["Nb", 0.8792, 0.3582, 0.9234], ["O", 0.8845, 0.0119, 0.621], ["Nb", 0.5724, 0.8893, 0.852], ["O", 0.8497, 0.7099, 0.9065], ["O", 0.5342, 0.7332, 0.8683], ["O", 0.2105, 0.6365, 0.7907], ["Hf", 0.1606, 0.9761, 0.6905], ["Hf", 0.633, 0.6251, 0.8264], ["Hf", 0.1017, 0.106, 0.5548], ["O", 0.5351, 0.2098, 0.5315], ["O", 0.0717, 0.6984, 0.9728], ["O", 0.6509, 0.5621, 0.8785], ["O", 0.5429, 0.1162, 0.6706], ["Nb", 0.5547, 0.6293, 0.9169], ["Nb", 0.8058, 0.8784, 0.6278], ["O", 0.605, 0.0626, 0.8714], ["O", 0.361, 0.8014, 0.7484], ["O", 0.1888, 0.8579, 0.8294], ["O", 0.1182, 0.0979, 0.4402], ["O", 0.3658, 0.2713, 0.6229], ["Nb", 0.6417, 0.1994, 0.4918], ["Nb", 0.86, 0.0139, 0.4892], ["Hf", 0.2138, 0.8394, 0.6045], ["O", 0.4155, 0.3332, 0.975], ["O", 0.001, 0.9176, 0.7158], ["O", 0.3193, 0.8506, 0.9886], ["O", 0.9283, 0.9696, 0.7929], ["O", 0.1534, 0.8223, 0.7605], ["O", 0.458, 0.0899, 0.6026], ["O", 0.7843, 0.2134, 0.6518], ["O", 0.5683, 0.1434, 0.4502], ["O", 0.1468, 0.8399, 0.6567], ["Nb", 0.3893, 0.1606, 0.66], ["Nb", 0.16, 0.1709, 0.9188], ["O", 0.6632, 0.8697, 0.9094], ["Hf", 0.635, 0.2284, 0.8676], ["Nb", 0.0833, 0.7424, 0.8017], ["Hf", 0.952, 0.1695, 0.6407], ["O", 0.3514, 0.5536, 0.7312], ["O", 0.2573, 0.1642, 0.5485], ["O", 0.6854, 0.3536, 0.4803], ["O", 0.9247, 0.9388, 0.4453], ["Hf", 0.3976, 0.2264, 0.5669], ["O", 0.3525, 0.2195, 0.7073], ["Nb", 0.4209, 0.4616, 0.7684], ["Nb", 0.7491, 0.5221, 0.4755], ["O", 0.5252, 0.9314, 0.5491], ["Hf", 0.0953, 0.8907, 0.8787], ["O", 0.2095, 0.521, 0.5132], ["O", 0.9516, 0.7377, 0.7663], ["O", 0.3048, 0.0881, 0.8027], ["O", 0.4466, 0.7395, 0.9421], ["O", 0.1168, 0.2236, 0.7524], ["O", 0.9783, 0.8058, 0.8408], ["O", 0.9025, 0.1532, 0.7381], ["Nb", 0.3509, 0.8894, 0.9327], ["Nb", 0.4334, 0.332, 0.9158], ["O", 0.7303, 0.5171, 0.7883], ["O", 0.2863, 0.2726, 0.9076], ["O", 0.6423, 0.9114, 0.6278], ["O", 0.6454, 0.7663, 0.5141], ["O", 0.0418, 0.4486, 0.7483], ["Nb", 0.9944, 0.3052, 0.7314], ["O", 0.073, 0.6563, 0.8866], ["Nb", 0.2589, 0.6841, 0.742], ["O", 0.9849, 0.0784, 0.5147], ["O", 0.6762, 0.223, 0.7304], ["O", 0.5033, 0.3413, 0.868], ["Nb", 0.8183, 0.8601, 0.9288], ["O", 0.7778, 0.2643, 0.8949], ["Hf", 0.1381, 0.674, 0.516], ["O", 0.0071, 0.4795, 0.9417], ["O", 0.4165, 0.468, 0.4605], ["O", 0.252, 0.0166, 0.7377], ["Nb", 0.6084, 0.9075, 0.4986], ["Nb", 0.8146, 0.8454, 0.8077], ["Hf", 0.8189, 0.7206, 0.5306], ["O", 0.8033, 0.167, 0.4697], ["O", 0.2944, 0.0361, 0.6575], ["O", 0.9517, 0.9189, 0.9091], ["O", 0.2161, 0.8274, 0.9114], ["O", 0.2454, 0.5273, 0.9472], ["O", 0.6124, 0.1399, 0.9847], ["O", 0.5457, 0.4044, 0.7453], ["Nb", 0.6938, 0.141, 0.6869], ["Nb", 0.3166, 0.4184, 0.4974], ["O", 0.0434, 0.2621, 0.9079], ["O", 0.8742, 0.445, 0.4458], ["O", 0.4539, 0.9148, 0.8182], ["O", 0.0928, 0.6089, 0.4499], ["O", 0.1234, 0.1544, 0.9734], ["O", 0.3844, 0.3792, 0.5437], ["Hf", 0.3009, 0.9258, 0.7885], ["O", 0.1888, 0.7194, 0.5688], ["O", 0.8094, 0.7824, 0.587], ["O", 0.531, 0.2063, 0.9219], ["O", 0.7717, 0.0074, 0.6953], ["O", 0.4979, 0.9438, 0.9666], ["O", 0.8773, 0.7914, 0.6645], ["O", 0.6253, 0.5688, 0.4476], ["O", 0.7482, 0.9316, 0.8437], ["O", 0.4867, 0.5493, 0.8064], ["O", 0.2834, 0.0359, 0.9429], ["O", 0.7577, 0.0122, 0.9494], ["Hf", 0.9833, 0.737, 0.7063], ["O", 0.817, 0.6741, 0.4702], ["O", 0.7658, 0.8917, 0.758], ["O", 0.4688, 0.4954, 0.9232], ["O", 0.1396, 0.9661, 0.5801], ["O", 0.0254, 0.201, 0.5923], ["O", 0.7185, 0.924, 0.4593], ["O", 0.6963, 0.0526, 0.5155], ["O", 0.3843, 0.8498, 0.6108], ["Hf", 0.6917, 0.351, 0.7696], ["O", 0.4861, 0.9233, 0.4653], ["Nb", 0.5069, 0.9415, 0.5995], ["O", 0.7714, 0.4443, 0.9458], ["O", 0.4532, 0.9338, 0.8948], ["Nb", 0.1074, 0.5929, 0.9364], ["Hf", 0.2756, 0.1862, 0.7591], ["O", 0.3343, 0.3376, 0.7817], ["O", 0.0022, 0.592, 0.815], ["O", 0.8949, 0.4763, 0.877], ["O", 0.067, 0.094, 0.6708], ["O", 0.6398, 0.7896, 0.809], ["O", 0.7544, 0.5523, 0.5267], ["O", 0.2481, 0.2961, 0.476], ["Nb", 0.886, 0.9971, 0.7423], ["O", 0.9775, 0.6821, 0.529], ["Nb", 0.9187, 0.6238, 0.8661], ["O", 0.8545, 0.827, 0.9799], ["O", 0.8538, 0.3698, 0.7552], ["O", 0.9101, 0.2804, 0.9685]]}, "structure_after_r2scan": {"lattice_angstrom": [[11.782, 0.0, 0.0], [0.0, 11.782, 0.0], [0.0, 0.0, 35.047]], "sites_fractional": [["Ga", 0.0247, 0.0125, 0.4102], ["In", 0.2158, 0.2239, 0.422], ["Ga", 0.9988, 0.5203, 0.4192], ["In", 0.2112, 0.7251, 0.4269], ["Ga", 0.5142, 0.0075, 0.4215], ["In", 0.7996, 0.2806, 0.423], ["Ga", 0.5065, 0.5032, 0.4177], ["In", 0.8003, 0.7925, 0.4243], ["As", 0.1115, 0.378, 0.3802], ["As", 0.3842, 0.1293, 0.3824], ["As", 0.1235, 0.8644, 0.3755], ["As", 0.3826, 0.6365, 0.3829], ["As", 0.6213, 0.3649, 0.3807], ["As", 0.8911, 0.1357, 0.3748], ["As", 0.6227, 0.8713, 0.3804], ["As", 0.8863, 0.6416, 0.3761], ["Ga", 0.0054, 0.2573, 0.3346], ["In", 0.2568, 0.0024, 0.3373], ["Ga", 0.0033, 0.7524, 0.3335], ["In", 0.254, 0.5034, 0.3389], ["Ga", 0.5014, 0.2485, 0.3373], ["In", 0.7486, 0.0017, 0.3371], ["Ga", 0.5007, 0.7539, 0.3375], ["In", 0.7479, 0.5015, 0.338], ["As", 0.1151, 0.125, 0.2941], ["As", 0.385, 0.375, 0.2941], ["As", 0.1151, 0.625, 0.2941], ["As", 0.385, 0.875, 0.2941], ["As", 0.6151, 0.125, 0.2941], ["As", 0.885, 0.375, 0.2941], ["As", 0.6151, 0.625, 0.2941], ["As", 0.885, 0.875, 0.2941], ["Ga", 0.0, 0.0, 0.2521], ["In", 0.25, 0.25, 0.2521], ["Ga", 0.0, 0.5, 0.2521], ["In", 0.25, 0.75, 0.2521], ["Ga", 0.5, 0.0, 0.2521], ["In", 0.75, 0.25, 0.2521], ["Ga", 0.5, 0.5, 0.2521], ["In", 0.75, 0.75, 0.2521], ["As", 0.1151, 0.375, 0.2101], ["As", 0.385, 0.125, 0.2101], ["As", 0.1151, 0.875, 0.2101], ["As", 0.385, 0.625, 0.2101], ["As", 0.6151, 0.375, 0.2101], ["As", 0.885, 0.125, 0.2101], ["As", 0.6151, 0.875, 0.2101], ["As", 0.885, 0.625, 0.2101], ["Ga", 0.0, 0.25, 0.1681], ["In", 0.25, 0.0, 0.1681], ["Ga", 0.0, 0.75, 0.1681], ["In", 0.25, 0.5, 0.1681], ["Ga", 0.5, 0.25, 0.1681], ["In", 0.75, 0.0, 0.1681], ["Ga", 0.5, 0.75, 0.1681], ["In", 0.75, 0.5, 0.1681], ["As", 0.1151, 0.125, 0.1261], ["As", 0.385, 0.375, 0.1261], ["As", 0.1151, 0.625, 0.1261], ["As", 0.385, 0.875, 0.1261], ["As", 0.6151, 0.125, 0.1261], ["As", 0.885, 0.375, 0.1261], ["As", 0.6151, 0.625, 0.1261], ["As", 0.885, 0.875, 0.1261], ["Ga", 0.9995, 0.998, 0.0864], ["In", 0.2477, 0.2517, 0.0842], ["Ga", 0.0035, 0.4961, 0.0828], ["In", 0.2491, 0.7466, 0.0799], ["Ga", 0.5021, 0.9948, 0.0845], ["In", 0.7507, 0.253, 0.084], ["Ga", 0.5021, 0.5005, 0.0837], ["In", 0.7491, 0.7476, 0.0835], ["As", 0.1238, 0.3759, 0.0372], ["As", 0.3823, 0.1197, 0.0443], ["As", 0.0995, 0.8787, 0.0412], ["As", 0.3967, 0.6213, 0.0376], ["As", 0.6161, 0.3757, 0.0406], ["As", 0.8919, 0.1237, 0.0449], ["As", 0.6144, 0.8724, 0.041], ["As", 0.8747, 0.6114, 0.0409], ["Ga", 0.0104, 0.2339, 0.001], ["In", 0.2327, 0.0144, 0.0026], ["Ga", 0.971, 0.7553, 0.0033], ["In", 0.3119, 0.45, 0.9985], ["Ga", 0.5144, 0.2269, 0.0042], ["In", 0.7391, 0.024, 0.005], ["Ga", 0.469, 0.7886, 0.9948], ["In", 0.7285, 0.5123, 0.9939], ["Hf", 0.5888, 0.0153, 0.9301], ["O", 0.1312, 0.0566, 0.8815], ["O", 0.2139, 0.7769, 0.4821], ["O", 0.6542, 0.2422, 0.8101], ["O", 0.8538, 0.8779, 0.5176], ["O", 0.1262, 0.6618, 0.7046], ["O", 0.8639, 0.6077, 0.7213], ["O", 0.9573, 0.2864, 0.6829], ["Hf", 0.8899, 0.5418, 0.7717], ["O", 0.6327, 0.6241, 0.9598], ["O", 0.8154, 0.6637, 0.8248], ["Nb", 0.8643, 0.3405, 0.9222], ["O", 0.891, 0.9957, 0.6203], ["Nb", 0.5431, 0.8752, 0.8532], ["O", 0.8513, 0.6964, 0.9022], ["O", 0.5082, 0.7201, 0.8674], ["O", 0.217, 0.6305, 0.7871], ["Hf", 0.1534, 0.9683, 0.6894], ["Hf", 0.6322, 0.6235, 0.8274], ["Hf", 0.107, 0.1049, 0.555], ["O", 0.5417, 0.1983, 0.532], ["O", 0.0766, 0.6816, 0.9732], ["O", 0.6479, 0.5631, 0.8784], ["O", 0.5412, 0.0952, 0.6742], ["Nb", 0.5432, 0.62, 0.9171], ["Nb", 0.8107, 0.8632, 0.6254], ["O", 0.6084, 0.0347, 0.8652], ["O", 0.3526, 0.8015, 0.7405], ["O", 0.1882, 0.8526, 0.8266], ["O", 0.1177, 0.095, 0.4389], ["O", 0.3776, 0.2664, 0.6242], ["Nb", 0.6482, 0.1912, 0.4921], ["Nb", 0.8668, 0.0081, 0.4887], ["Hf", 0.2198, 0.8361, 0.603], ["O", 0.4222, 0.3184, 0.9719], ["O", 0.995, 0.9086, 0.7167], ["O", 0.3157, 0.8456, 0.9889], ["O", 0.9642, 0.9446, 0.7969], ["O", 0.151, 0.8141, 0.7582], ["O", 0.4639, 0.0826, 0.6032], ["O", 0.7711, 0.1863, 0.6447], ["O", 0.5755, 0.1341, 0.4507], ["O", 0.1524, 0.8354, 0.6545], ["Nb", 0.3926, 0.1521, 0.6607], ["Nb", 0.1539, 0.1709, 0.9177], ["O", 0.656, 0.8506, 0.9067], ["Hf", 0.6276, 0.2066, 0.8639], ["Nb", 0.0912, 0.7308, 0.8011], ["Hf", 0.9451, 0.1581, 0.6401], ["O", 0.3499, 0.5507, 0.7289], ["O", 0.2631, 0.1648, 0.5503], ["O", 0.6901, 0.3455, 0.4789], ["O", 0.9277, 0.9334, 0.4439], ["Hf", 0.4057, 0.2235, 0.5678], ["O", 0.3591, 0.2121, 0.7082], ["Nb", 0.4179, 0.4636, 0.7683], ["Nb", 0.749, 0.5144, 0.4739], ["O", 0.5393, 0.9254, 0.5503], ["Hf", 0.0972, 0.8929, 0.8773], ["O", 0.2192, 0.5178, 0.5123], ["O", 0.9531, 0.7313, 0.7693], ["O", 0.3082, 0.0807, 0.8001], ["O", 0.4364, 0.7272, 0.9419], ["O", 0.1225, 0.2392, 0.7498], ["O", 0.9939, 0.7782, 0.845], ["O", 0.9141, 0.1495, 0.7519], ["Nb", 0.3397, 0.8804, 0.9348], ["Nb", 0.4326, 0.3182, 0.9138], ["O", 0.7147, 0.5099, 0.7892], ["O", 0.2852, 0.2636, 0.9049], ["O", 0.6514, 0.904, 0.6287], ["O", 0.6486, 0.7603, 0.5118], ["O", 0.0246, 0.4564, 0.7437], ["Nb", 0.986, 0.3065, 0.7342], ["O", 0.0758, 0.6104, 0.8893], ["Nb", 0.2544, 0.6806, 0.7366], ["O", 0.9906, 0.0719, 0.5151], ["O", 0.6933, 0.2423, 0.7226], ["O", 0.509, 0.3321, 0.8672], ["Nb", 0.8188, 0.852, 0.9227], ["O", 0.7688, 0.2469, 0.8906], ["Hf", 0.1421, 0.6675, 0.5152], ["O", 0.9801, 0.4635, 0.9473], ["O", 0.4159, 0.4554, 0.4576], ["O", 0.2383, 0.0181, 0.7363], ["Nb", 0.6138, 0.9024, 0.4976], ["Nb", 0.836, 0.8386, 0.8165], ["Hf", 0.823, 0.7099, 0.528], ["O", 0.8096, 0.1611, 0.4694], ["O", 0.2885, 0.0367, 0.6571], ["O", 0.9695, 0.902, 0.9135], ["O", 0.2147, 0.8197, 0.908], ["O", 0.2317, 0.4876, 0.9478], ["O", 0.611, 0.1273, 0.9806], ["O", 0.5411, 0.4027, 0.7456], ["Nb", 0.6946, 0.1317, 0.6862], ["Nb", 0.3213, 0.4101, 0.4965], ["O", 0.0383, 0.2624, 0.9068], ["O", 0.8746, 0.4396, 0.4436], ["O", 0.4398, 0.8923, 0.8142], ["O", 0.0961, 0.6024, 0.4482], ["O", 0.1204, 0.1541, 0.9722], ["O", 0.3942, 0.3725, 0.5422], ["Hf", 0.2914, 0.9208, 0.784], ["O", 0.191, 0.7166, 0.5676], ["O", 0.8139, 0.7684, 0.5847], ["O", 0.5228, 0.1809, 0.9159], ["O", 0.7841, 0.0151, 0.703], ["O", 0.4973, 0.9274, 0.9653], ["O", 0.8742, 0.7783, 0.6641], ["O", 0.6243, 0.5613, 0.4469], ["O", 0.818, 0.9116, 0.8599], ["O", 0.4854, 0.5548, 0.8051], ["O", 0.274, 0.0263, 0.9431], ["O", 0.756, 0.9984, 0.9453], ["Hf", 0.9711, 0.7297, 0.7086], ["O", 0.8186, 0.6663, 0.468], ["O", 0.7713, 0.9175, 0.7722], ["O", 0.4606, 0.4842, 0.9209], ["O", 0.1473, 0.9644, 0.5788], ["O", 0.0259, 0.1932, 0.5934], ["O", 0.7214, 0.9214, 0.4578], ["O", 0.7059, 0.0452, 0.5153], ["O", 0.3902, 0.8452, 0.61], ["Hf", 0.6873, 0.3444, 0.7693], ["O", 0.4893, 0.9176, 0.4651], ["Nb", 0.515, 0.935, 0.6003], ["O", 0.7506, 0.4203, 0.9442], ["O", 0.4424, 0.9312, 0.8955], ["Nb", 0.096, 0.5616, 0.9403], ["Hf", 0.2761, 0.1868, 0.7585], ["O", 0.3351, 0.3367, 0.7819], ["O", 0.0123, 0.5787, 0.8152], ["O", 0.8891, 0.4575, 0.8767], ["O", 0.0596, 0.087, 0.6713], ["O", 0.6573, 0.7979, 0.8205], ["O", 0.7548, 0.5451, 0.5251], ["O", 0.2459, 0.2896, 0.4764], ["Nb", 0.8983, 0.9958, 0.7505], ["O", 0.9802, 0.6671, 0.5266], ["Nb", 0.9262, 0.6037, 0.8662], ["O", 0.8513, 0.8093, 0.9734], ["O", 0.8553, 0.3645, 0.7657], ["O", 0.8982, 0.2572, 0.9658]]}, "definitions": "The barrier for holes is the channel's valence edge less the insulator's, and that for electrons is the insulator's conduction edge less the channel's. By our own rule, the glass's valence edge passes over one filled level for every 20 anions, which in oxides usually puts it 0.2 to 0.7 eV under the highest, and with nitrogen can put it further. Its conduction edge passes over up to as many empty levels that are spread over fewer than ten atoms.", "run_times": ["r²SCAN and HSE06 on the channel's crystal in our DFT code (8 atoms): 279 s on 16 vCPUs (AMD EPYC).", "melt, quench and vibrations of the glass with PET-MAD, 6 runs (99 atoms): 2,102 to 2,988 s each on 4 vCPUs (AMD EPYC).", "r²SCAN relaxation of the glass in our DFT code, 6 runs (99 atoms): 211 to 707 s each on 16 vCPUs (AMD EPYC, Intel Xeon).", "levels of the glass in our DFT code, once with HSE06 and twice with dielectric-dependent PBE0, 6 runs (99 atoms): 361 to 695 s each on 16 vCPUs (AMD EPYC, Intel Xeon).", "melt and quench of the insulator on the channel with PET-MAD, 10 runs (232 atoms): 869 to 1,632 s each on 16 vCPUs (AMD EPYC).", "r²SCAN relaxation of the stack in our DFT code, 10 runs (232 atoms): 339 to 952 s each on 16 vCPUs (AMD EPYC, Intel Xeon)."]}